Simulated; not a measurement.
{"formula": "CoSc7Cl12", "space_group": "R-3", "property": "surface energy and band edges", "of": {"face": "(1 1 -2 0)", "termination": "Cl, with Cl at 0.99 Å beneath it as cut"}, "method": {"name": "r²SCAN on a slab, with HSE06 for the band edges that are marked so", "program": "dft", "known_error": "In our tests on ten faces, ionisation energies were on average 0.4 eV off in HSE06 and 0.8 in r²SCAN, and up to 1.1 and 1.7 too low (MgO), and seven faces' affinities 0.3 and 0.4 eV off on average, and up to 0.9 and 1.2; the surface energy is untested."}, "notes": ["The cut isn't flat, but goes round some atoms.", "The cut breaks 5.7 Sc–Cl (2.76 Å) bonds per nm², for the two new faces together.", "The slab is bare and stoichiometric. A learned potential (PET-OMat) chose its cut and starting positions, from which r²SCAN relaxed it, with its middle held. A reconstruction may have been missed."], "caution": "Some of these results are doubtful; see the notes after them.", "values": {"surface_energy_J_per_m2": 0.19, "ionisation_energy_eV": 4.19, "electron_affinity_eV": 3.96, "ionisation_energy_hse06_eV": 4.27, "electron_affinity_hse06_eV": 3.62, "gap_at_face_eV": 0.23, "tensile_surface_stress_averaged_over_directions_N_per_m": 0.0, "outer_atoms_move_out_from_slab_middle_A": {"Cl": -0.09}}, "structure": {"cell": {"a": 13.233, "c": 9.245}, "sites": [["Co", "3a", 0, 0, 0], ["Sc", "3b", 0, 0, 0.5], ["Sc", "18f", 0.0433, 0.1657, 0.8555], ["Cl", "18f", 0.0215, 0.5857, 0.6557], ["Cl", "18f", 0.047, 0.17, 0.338]], "relaxed_in": "r²SCAN", "starting_structure": "a calculated one from the Materials Project", "slab": {"atoms": 60, "thickness_A": 19.8, "surface_cell": {"a": 8.24, "b": 9.25, "gamma": 68.0}}}, "ground_state": {"method": "r²SCAN", "program": "dft", "energy_above_hull_meV_per_atom": 0, "magnetic_order": "none"}, "notes_on_the_results": {"notes": ["The band edges in HSE06 rest on its gap for the crystal, of 0.65 eV. If this gap lies between the filled and the empty d levels of Co, HSE06 may overstate it, since in pyrite it sets such levels over 1 eV farther apart than GW does (Zhang and Jiang, 2021, Front. Chem. 9, 747972).", "The remaining notes are on the crystal's structure and ground state.", "In r²SCAN, a gap as narrow as this crystal's is often half the real one, or less."]}, "run_times": {"this_property": ["The learned potential PET-OMat, first guess at the structure, which DFT may not use (20 atoms): 15 s on 4 vCPUs (Intel Xeon).", "The learned potential PET-OMat, screening and relaxations of candidate slabs, 4 runs: from 87 s (at most 128 atoms, 1 face) to 7.3 min (at most 128 atoms, 15 faces) on 16 vCPUs (AMD EPYC), summing to 16 min.", "r²SCAN relaxation in a fixed cell, 7 runs (cell with vacuum): from 25 s (40 atoms, 9 k-points, 5 steps) to 4.2 min (120 atoms, 10 k-points, 5 steps) on 16 vCPUs, summing to 12 min.", "r²SCAN single point, 15 runs: from 12 s (40 atoms, 4 k-points, cell with vacuum) to 11 min (120 atoms, 21 k-points, cell with vacuum) on 16 vCPUs (AMD EPYC), summing to 30 min.", "r²SCAN single point with band energies, 3 runs (cell with vacuum): from 69 s (60 atoms, 16 k-points, bands at 17 k-points) to 5.5 min (120 atoms, 21 k-points, bands at 11 k-points) on 16 vCPUs (AMD EPYC), summing to 9.3 min.", "r²SCAN single point with band energies, 2 runs (20 atoms, bands at 1 k-point): 14 s (28 k-points) and 17 s (54 k-points) on 4 vCPUs (AMD EPYC).", "HSE06 single point with band energies, 2 runs (20 atoms, 28 k-points): 49 s (bands at 5 k-points) and 57 s (bands at 7 k-points) on 16 vCPUs (AMD EPYC).", "HSE06 single point (20 atoms, 28 k-points): 2.4 min on 16 vCPUs (AMD EPYC).", "HSE06 single point, 3 runs (cell with vacuum): from 58 s (40 atoms, 4 k-points) to 5.6 min (80 atoms, 3 k-points) on 16 vCPUs (AMD EPYC), summing to 9.6 min.", "Together these used 22 vCPU-hours.", "These runs were for 4 cuts of its faces together."]}}